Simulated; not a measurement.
{"formula": "Cs2PmTbO4", "space_group": "P2/m", "property": "relaxed structure and formation energy", "method": {"name": "r²SCAN", "program": "our DFT code", "known_error": "On compounds of trivalent lanthanides with 4f in the core in our tests, it missed measured volumes by 1.5% and five formation enthalpies by 0.1 eV per atom on average. Its competing phases and elements may have used any of our builds. Put on one zero, their energies agreed within 0.13 meV per atom in nine of ten, but about one magnetic run in fifty ended in another state."}, "notes": ["A learned potential took the relaxation's first steps, and DFT finished it. No distortion of lower symmetry was looked for, except any that an order of spins or orbitals brings, so the crystal may be unstable against one.", "The hull is built from a list of measured and predicted phases of these elements, in the same method. Most of those were relaxed by a learned potential and then loosely by DFT, which in a few left the potential's cell as it was.", "The density takes Pm's mass number as 145.", "A label such as Cs1 counts that element's sites, in the structure's order.", "The formation energy is relative to bcc Cs, double hcp Pm, hcp Tb (taken without spin, though weak 5d moments would lower that metal by about 20 meV per atom in r²SCAN with 4f frozen) and O₂ molecules.", "Our list of phases has no other structure of this formula, so none was compared.", "Pm and Tb are calculated as trivalent, with their 4f electrons held in the core, so those moments and levels are left out. Their PAW files are pslibrary's, regenerated with an added f projector that was set by agreement with VASP.", "Holding 4f in the core leaves false steps in formation energy from one lanthanide to the next. In our tests against measurement, and relative to La₂O₃, the sesquioxides in plain r²SCAN are bound too weakly by 0.4 eV for each Pr, 0.25 for Nd and 0.1 for Sm, and too strongly by up to 0.1 for Tb to Er and 0.2 for Tm. Gd's and Lu's, with 4f in the valence, are 0.15 and 0.2 too weak on that scale. The steps are smaller in alloys. The energy above the hull mostly cancels these steps. A frozen 4f shell overstates the lanthanides' contraction. In our r²SCAN tests against measured cells, insulators' volumes were typically 2% too large with Pr or Nd and 1 to 2% too small with Dy to Tm, against 0.5% too large with Y, La or Lu. Tb's filled 4f level can really lie above the anions' bands, and narrow the gap greatly. Tb₂O₃'s measured optical gap is 3.8 eV (quoted by Gillen et al., arXiv:1208.0503), while in our test HSE06 gave 5.1 with Tb's 4f shell frozen.", "Promethium has no stable isotope, so this crystal is radioactive.", "The gap in r²SCAN is usually too narrow, unless a real 4f level lies inside it."], "values": {"formation_energy_eV_per_atom": -2.83, "energy_above_hull_meV_per_atom": 8, "band_gap_eV": 2.97, "gap_is_direct": false, "least_direct_gap_eV": 3.0, "density_g_per_cm3": 6.81, "volume_Å3_per_atom": 19.32, "magnetic_order_without_4f_moments": "none", "dimensions_of_bonding": 3, "is_polar": false, "nearest_neighbours_Å": {"Tb–O": 2.34, "Pm–O": 2.4, "Cs–O": 3.07}, "neighbours": {"Cs1": "6 O (4 at 3.11 and 2 at 3.12 Å)", "Cs2": "6 O (2 at 3.07 and 4 at 3.08 Å)", "Pm": "6 O (4 at 2.40 and 2 at 2.41 Å) [PmO₆ octahedron, angles 80 to 100°]", "Tb": "6 O (2 at 2.34 and 4 at 2.36 Å) [TbO₆ octahedron, angles 80 to 100°]", "O1": "1 Tb at 2.34 Å, 2 Pm at 2.40 Å and 3 Cs (2 at 3.08 and 1 at 3.12 Å)", "O2": "2 Tb at 2.36 Å, 1 Pm at 2.41 Å and 3 Cs (1 at 3.07 and 2 at 3.11 Å)"}, "shortest_distances_of_other_pairs_Å": {"Cs–Cs": 3.6, "Pm–Pm": 3.6, "Tb–Tb": 3.6, "Pm–Tb": 3.6}, "lowest_mixture_of_other_formulas": [{"formula": "CsPmO2", "space_group": "P6_3/mmc", "share_of_atoms": 0.5, "formation_energy_eV_per_atom": -2.785, "structure_is_by_analogy": true}, {"formula": "CsTbO2", "space_group": "P6_3/mmc", "share_of_atoms": 0.5, "formation_energy_eV_per_atom": -2.89, "structure_is_by_analogy": true}], "energy_above_that_mixture_meV_per_atom": 8}, "structure": {"cell": {"a": 6.239, "b": 3.601, "c": 7.187, "beta": 106.82}, "sites": [["Cs", "1a", 0, 0, 0], ["Cs", "1e", 0.5, 0.5, 0], ["Pm", "1f", 0, 0.5, 0.5], ["Tb", "1g", 0.5, 0, 0.5], ["O", "2m", 0.2293, 0, 0.6676], ["O", "2n", 0.284, 0.5, 0.3335]], "relaxed_in": "r²SCAN", "before_relaxation": {"source": "a calculated one from the Alexandria database", "space_group": "P2/m", "cell": {"a": 6.282, "b": 3.627, "c": 7.23, "beta": 106.8}, "sites": [["Cs", "1a", 0, 0, 0], ["Cs", "1e", 0.5, 0.5, 0], ["Pm", "1f", 0, 0.5, 0.5], ["Tb", "1g", 0.5, 0, 0.5], ["O", "2m", 0.2283, 0, 0.6669], ["O", "2n", 0.2836, 0.5, 0.3336]]}}, "notes_on_the_results": {"notes": ["Through its 6 O, Pm shares edges with 2 Pm and 4 Tb. Through its 6 O, Tb shares edges with 4 Pm and 2 Tb. That count leaves out Cs.", "No moments survive from a start with parallel spins.", "The band gap is indirect, from Γ to the zone-boundary point k = (0.5, 0.5, −0.5). The least direct gap lies at the zone-boundary point k = (0.5, 0.5, −0.5). Here k is in the reciprocal axes of the conventional cell."]}, "run_times": {"relaxation_and_ground_state": ["The learned potential PET-OMat, first guess at the structure, which DFT may not use (8 atoms): 15 s on 4 vCPUs (Intel Xeon).", "Our DFT code, r²SCAN single point, 2 runs (8 atoms): 9 s (72 k-points, spin-polarised) and 11 s (240 k-points) on 4 vCPUs (Intel Xeon).", "Our DFT code, r²SCAN relaxation (8 atoms, 72 k-points, 5 steps): 9 s on 4 vCPUs (Intel Xeon).", "Our DFT code, r²SCAN single point with band energies, 2 runs (8 atoms, 72 k-points): 8 s (bands at 30 k-points) and 10 s (bands at 119 k-points) on 4 vCPUs (Intel Xeon).", "Together these used 4.1 vCPU-minutes."]}}